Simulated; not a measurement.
{"formula": "Ag2Cr2RhS6", "space_group": "C2/m", "property": "plasma frequency and Fermi velocity", "method": {"name": "r²SCAN", "program": "The DFT code and BoltzTraP2 26.3.1", "known_error": "In our tests on 28 metals, its plasma frequencies missed the measured ones by 13% in the median and were mostly too high, most of all in the magnets Fe and FeSn, at 1.7 and 2.6 times the measured."}, "notes": ["BoltzTraP2 interpolated the bands from 709 irreducible k-points. The sums over the Fermi surface are at 300 K, without spin–orbit coupling. The plasma frequency is Drude's, unscreened. All electrons are taken to have one mean free path λ, which isn't calculated. Correlations that make electrons heavier are left out.", "These are the figures of the magnetic order that is given, and can change much with that order.", "The remaining notes are on the crystal's structure and ground state.", "r²SCAN can give a metal moments that are too large, or that the real one lacks, and can choose the wrong order."], "caution": "Some of these results are doubtful; see the notes after them.", "values": {"plasma_frequency_eV": 0.45, "rms_fermi_velocity_1e5_m_per_s": 1.12, "resistivity_times_mean_free_path_1e-16_ohm_m2": 292, "lowest_plasma_frequency_eV": 0.4, "highest_plasma_frequency_eV": 0.52, "resistivity_times_mean_free_path_along_best_axis_1e-16_ohm_m2": 226, "resistivity_times_mean_free_path_along_worst_axis_1e-16_ohm_m2": 399, "spin_polarisation_of_current_percent": 99}, "structure": {"cell": {"a": 6.046, "b": 10.164, "c": 7.361, "beta": 101.45}, "sites": [["Ag", "4g", 0, 0.1587, 0], ["Cr", "4h", 0, 0.3487, 0.5], ["Rh", "2c", 0, 0, 0.5], ["S", "4i", 0.368, 0, 0.6929], ["S", "8j", 0.1239, 0.1685, 0.3249]], "relaxed_in": "r²SCAN", "starting_structure": "a calculated one from the Alexandria database"}, "ground_state": {"method": "r²SCAN", "program": "dft", "energy_above_hull_meV_per_atom": 68, "magnetic_order": "ferromagnetic", "kind_of_order_is_decided_in_this_method": false}, "notes_on_the_results": {"notes": ["The plasma frequency is 0.52 eV at 21° from the normal to the bc plane, 0.42 at 14° from [10−1] and 0.40 along b, with a root mean square of 0.45.", "The resistivity times λ is 226 × 10⁻¹⁶ Ω m² at 20° from [101], 298 at 8° from [10−1] and 399 along b, with a harmonic mean of 292.", "The mean plasma frequency is 0.45 eV for the majority spin and 0.03 eV for the minority spin, which add in squares. In these sums the two spins have 0.12 and 0.00 states per eV and atom. With one relaxation time, the current's spin polarisation is 99%, in favour of the majority spin.", "In this method it has few carriers, whose number rests on a slight overlap of the bands, so these figures are only rough.", "The remaining notes are on the crystal's structure and ground state.", "The magnetic order is undecided, since the lowest states are too close to rank with confidence.", "The ground state's bands, in r²SCAN, touch or overlap only slightly, and that functional can close a real gap."]}, "run_times": {"this_property": ["r²SCAN single point with band energies, 6 runs (11 atoms, 432 k-points, spin-polarised): from 25 s (bands at 107 k-points) to 79 s (bands at 320 k-points) on 16 vCPUs (AMD EPYC), summing to 4.0 min.", "BoltzTraP2, band interpolation and Boltzmann transport, 3 runs (11 atoms, 5 bands): from 3 s (107 irreducible k-points) to 6 s (709 irreducible k-points) on 4 vCPUs (Intel Xeon), summing to 13 s.", "Together these used 64 vCPU-minutes."]}}